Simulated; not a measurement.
{"property": "hyperfine couplings of a paramagnetic defect, as ESR and ENDOR would see them", "host": "4H-SiC", "formula": "SiC", "defect": "vanadium (V, which isn't a vacancy) on a site of Si next to a vacancy of C", "symbol": "V_Si–v_C", "charge": 0, "spin_S": "1/2", "lies_on": "the hexagonal site of C and the hexagonal site of Si", "method": "Every coupling is calculated by DFT, and not measured, in the plane-wave PAW program VASP 6.6.1 (a patched build), with the tensors as in Szász, Hornos, Marsman and Gali (Phys. Rev. B 88, 075202). Each is under its method's name: the screened hybrid HSE06; DD-PBE0, an unscreened hybrid with a share of 1/ε∞ = 0.151 of exact exchange (with ε∞ from r²SCAN in our DFT code); the meta-GGA r²SCAN; or the GGA PBEsol. With less exact exchange a trapped carrier tends to spread further. The cell has 160 sites, on r²SCAN's lattice from our DFT code, with the Γ point alone, a cutoff of 400 eV and the PAW files C, Si_GW and V_pv. The starting structure and the spin came from an earlier search over sites, shapes and spins, in r²SCAN and HSE06 in our DFT code. HSE06 relaxed it at that spin, aiming at forces under 0.05 eV/Å. Each method was then made self-consistent at that one structure and spin, from HSE06's orbitals. To show the one k-point's error, which is probably smaller in the hybrids, PBEsol was also run on a 2×2×2 Monkhorst–Pack mesh. The contact term includes VASP's perturbative term for the core's polarisation at C and V, which VASP finds with a GGA's potential in every method. It leaves out the frozen core's polarisation at Si. The calculation is scalar-relativistic, with no spin–orbit coupling, and so has no g shift and no orbital term. It has no vibrations either. Nuclear spins, moments and abundances are from EasySpin's table, after Stone (IAEA INDC(NDS)-0658 and 0650). For V the quadrupole moment is from Stone's later table (INDC(NDS)-0833).", "lab_check": "For transition-metal guests' own nuclei, the method missed its check against 28 measured couplings: HSE06's median error in a coupling's size was 39%, with 8 within 30%. DD-PBE0's was 39%, r²SCAN's 51% and PBEsol's 48%. Even the 16 d³ and d⁵ ions of V to Fe, which have little orbital moment, were all too small in size in HSE06, by 30 to 57%. The 5 d⁷ and d⁸ ions of Co, Ni and Cu, whose orbital term is left out, were all too large, by 15 to 216%. For nuclei other than transition-metal guests' own, the method passed its check against 73 measured couplings of 45 centres: HSE06's median error in a coupling's size was 7%, with 65 within 30%. DD-PBE0's was 7%, r²SCAN's 10% and PBEsol's 19%. HSE06's median error in 16 measured quadrupole couplings' sizes was 8%, and 58 of 71 centres had the point group of their source's model. Signs weren't checked, and many of the measured values were read from abstracts or from others' tables. Another 8 measured centres have no finished calculation.", "known_error": "In tests in HSE06 on a few centres, the largest coupling of the atom with the most spin changed by up to 7% in a cell twice as large (5 centres, in SiC, AlN, Si₃N₄ and HfO₂), by up to 3% with a higher cutoff and finer grids (9 centres), and by under 1% when relaxed further (10). In the first two of those tests, weaker couplings changed by up to 11% and 6%. All of those were at the Γ point. For five more centres in smaller cells of InGaZnO₄, In₂O₃ and ZnO, three of them at a mean-value point, the higher cutoff and finer grids changed none by over 4%. In narrower gaps the spin reaches further, and the errors are larger: for Se⁺ in Si, in PBEsol, 512 sites on a mesh changed the nearest Si's coupling by about 20%, and a weaker one by over a factor of two. Each PAW file was tested on a few small radicals or free ions, against all-electron X2C in PySCF in the same functional, with the coupling's operator by our own code. Each isotope below has VASP's error in a for the worst test with s-like spin, and for the worst with pure p or d spin, whose a comes from polarisation alone, where there was such a test. Those errors are percentages of the all-electron HSE06 value, and a positive one lies on the side away from zero. With p or d spin, much of r²SCAN's and PBEsol's difference from HSE06 in a is this error in the core's treatment, so b and the atoms' spins compare the functionals more fairly. The field gradients weren't tested in that way. Quadrupole couplings of B, Zn, Ga, Ge and In may be somewhat off. Searching 61 defects again, with three times the random moves, found a lower state at 7 of their 183 stable charges (4%).", "definitions": "Couplings are for H = S·A·I, with the state's whole spin S, and include the sign of the isotope's magnetic moment. The isotropic part a is the contact term. The axial part b is half of the dipolar principal value of largest size, so an axial tensor has a + 2b along its axis and a − b across it. At g = 2, 28.0 MHz splits a line by 1 mT. Vzz is the electric field gradient's principal value of largest size, and η is |Vxx − Vyy|/|Vzz|. In the methods other than HSE06, b and Vzz are from the principal values whose axes lie nearest to HSE06's. An atom's spin is the net spin, in electrons, of all the space that is nearer to it than to any other atom, so a vacancy's is shared among its neighbours. The parts by angular momentum are those within its PAW sphere, which misses much of a diffuse orbital and can take in some of a neighbour's. Places are in Å from the defect's middle. They and the axes are in the Cartesian frame of the primitive cell below. A small v is a vacancy.", "notes": ["Another state, with S = 3/2, was relaxed too, and in HSE06 lies 0.17 eV above this one.", "Spin lies in the d shell of V. Except in high-spin d⁵ and octahedral d³, the missing orbital term can change its couplings by up to a factor of three, or even their sign."], "structure_in_HSE06": {"in_words": "One V lies 0.37 Å from a 4-fold site of Si, with 3 C at 2.05 Å. A 4-fold site of C is empty, 1.52 Å from the V.", "atoms_as_element_x_y_z_spin": ["V 0.01 0.01 -0.76 1.29", "Si 1.56 0.90 1.29 -0.18", "Si -0.07 -1.80 1.37 -0.01", "Si -1.59 0.84 1.37 -0.01", "C 1.58 0.91 -1.72 -0.02", "C -0.01 -1.81 -1.72 -0.02", "C -1.57 0.89 -1.72 -0.02"]}, "spin_on_all_atoms_by_element": {"HSE06": {"C": -0.1, "Si": -0.19, "V": 1.29}, "DD-PBE0": {"C": -0.04, "Si": -0.09, "V": 1.13}, "r²SCAN": {"C": -0.04, "Si": -0.07, "V": 1.11}, "PBEsol": {"C": 0.07, "Si": 0.1, "V": 0.84}, "PBEsol on the mesh": {"C": 0.06, "Si": 0.12, "V": 0.82}}, "isotopes": {"⁵¹V": {"I": "7/2", "γ/2π_MHz/T": 11.213, "Q_barn": -0.052, "natural_abundance_percent": 99.75, "tests_on_radicals": {"with pure d spin": {"all_electron_a_in_HSE06_MHz": -278, "VASP's_error_percent": {"HSE06": 1, "PBEsol": 5}}}}, "²⁹Si": {"I": "1/2", "γ/2π_MHz/T": -8.465, "natural_abundance_percent": 4.6832, "tests_on_radicals": {"with s-like spin": {"all_electron_a_in_HSE06_MHz": -416, "VASP's_error_percent": {"HSE06": 1, "r²SCAN": -5, "PBEsol": 2}}, "with pure p spin": {"all_electron_a_in_HSE06_MHz": -145, "VASP's_error_percent": {"HSE06": 3, "r²SCAN": -15, "PBEsol": 8}}, "VASP's_error_in_b_in_HSE06_percent": -1}}, "¹³C": {"I": "1/2", "γ/2π_MHz/T": 10.708, "natural_abundance_percent": 1.07, "tests_on_radicals": {"with s-like spin": {"all_electron_a_in_HSE06_MHz": 288, "VASP's_error_percent": {"HSE06": 1, "r²SCAN": 9, "PBEsol": 5}}, "with pure p spin": {"all_electron_a_in_HSE06_MHz": 83.2, "VASP's_error_percent": {"HSE06": 5, "r²SCAN": 40, "PBEsol": 19}}, "VASP's_error_in_b_in_HSE06_percent": 3}}}, "about_the_shells": "No symmetry was imposed on the runs. The approximate point group has those of the crystal's operations that keep the nearby atoms within 0.07 Å (0.2 Å in a flexible network, if its bonds match), and the main spins and their couplings within 15%, in HSE06 or on a mesh if one was run. Spins and tensors are averaged over it, since the supercell and its k-point often have less symmetry than the defect. Where they split like nuclei by more than that, the group found is too low. A shell is the nuclei of one element that lie about as far from the defect's middle and whose principal values match within about 5% of the largest, by symmetry or by chance. Its values are their mean, and its place, neighbours and axis are those of one of them. Only the defect's own atoms, those with the most spin and the most strongly coupled are given, and none that lies nearly as close to the defect's image in the next cell. The values are for one frozen structure, whose spin can be gathered on fewer atoms than ESR finds. A real centre that hops or tunnels between like distortions shows their average, and one on another of the host's sites may differ.", "approximate_point_group": "Cs", "shells": [{"nucleus": "⁵¹V", "count": 1, "role": "the defect's own and the one with the most spin in HSE06", "place_Å": "0.01 0.01 -0.76", "neighbours": "3 C at 2.05 Å", "spin_on_each_atom": {"HSE06": 1.294, "DD-PBE0": 1.132, "r²SCAN": 1.11, "PBEsol": 0.838, "PBEsol on the mesh": 0.82}, "spin_in_its_sphere_in_HSE06": {"s": 0.012, "p": 0.001, "d": 1.246}, "isotropic_a_MHz": {"HSE06": -77.9, "DD-PBE0": -66.4, "PBEsol": -50.1, "PBEsol on the mesh": -45.6}, "core's_part_of_a_in_HSE06_MHz": -323, "axial_b_MHz": {"HSE06": -39.3, "DD-PBE0": -43.3, "r²SCAN": -38.2, "PBEsol": -50.8, "PBEsol on the mesh": -48.9}, "principal_values_in_HSE06_MHz": [-156, -77.1, -0.13], "quadrupole_coupling_eQVzz/h_MHz": {"HSE06": 3.63, "DD-PBE0": 3.79, "r²SCAN": 3.88, "PBEsol": 3.89, "PBEsol on the mesh": 4.22}, "η_in_HSE06": 0.83}, {"nucleus": "²⁹Si", "count": 1, "place_Å": "1.56 0.90 1.29", "from_the_nearest_atom_with_the_most_spin_Å": 2.72, "neighbours": "3 C at 1.88 to 1.93 Å", "spin_on_each_atom": {"HSE06": -0.181, "DD-PBE0": -0.133, "r²SCAN": -0.135, "PBEsol": -0.052, "PBEsol on the mesh": -0.049}, "spin_in_its_sphere_in_HSE06": {"s": -0.026, "p": -0.072, "d": -0.001}, "isotropic_a_MHz": {"HSE06": 231, "DD-PBE0": 171, "r²SCAN": 186, "PBEsol": 73.9, "PBEsol on the mesh": 72.1}, "axial_b_MHz": {"HSE06": 23.3, "DD-PBE0": 17.0, "r²SCAN": 17.1, "PBEsol": 6.76, "PBEsol on the mesh": 6.49}, "principal_values_in_HSE06_MHz": [278, 208, 208], "axis_of_b_in_HSE06": "0.79 0.46 0.40"}, {"nucleus": "²⁹Si", "count": 2, "place_Å": "-1.59 0.84 1.37", "from_the_nearest_atom_with_the_most_spin_Å": 2.79, "neighbours": "3 C at 1.86 to 1.90 Å", "spin_on_each_atom": {"HSE06": -0.009, "DD-PBE0": 0.013, "r²SCAN": 0.018, "PBEsol": 0.05, "PBEsol on the mesh": 0.056}, "spin_in_its_sphere_in_HSE06": {"s": -0.004, "p": -0.002}, "isotropic_a_MHz": {"HSE06": 33.9, "PBEsol": -23.1, "PBEsol on the mesh": -31.2}, "axial_b_MHz": {"HSE06": -1.74, "DD-PBE0": -3.12, "r²SCAN": -4.25, "PBEsol": -6.33, "PBEsol on the mesh": -7.0}, "principal_values_in_HSE06_MHz": [37.3, 34.1, 30.5]}, {"nucleus": "¹³C", "count": 2, "place_Å": "-0.01 -1.81 -1.72", "from_the_nearest_atom_with_the_most_spin_Å": 2.05, "neighbours": "3 Si at 1.86 to 1.89 Å and 1 V at 2.05 Å", "spin_on_each_atom": {"HSE06": -0.018, "DD-PBE0": -0.013, "r²SCAN": -0.012, "PBEsol": -0.006, "PBEsol on the mesh": -0.005}, "spin_in_its_sphere_in_HSE06": {"s": -0.004, "p": -0.021}, "isotropic_a_MHz": {"HSE06": -24.1, "DD-PBE0": -19.7, "r²SCAN": -17.2, "PBEsol": -12.9, "PBEsol on the mesh": -12.6}, "core's_part_of_a_in_HSE06_MHz": 3.95, "axial_b_MHz": {"HSE06": -0.52, "DD-PBE0": -0.46, "r²SCAN": -0.5, "PBEsol": -0.49, "PBEsol on the mesh": -0.37}, "principal_values_in_HSE06_MHz": [-25.1, -24.0, -23.1]}, {"nucleus": "²⁹Si", "count": 4, "place_Å": "-1.55 -2.68 -1.14", "from_the_nearest_atom_with_the_most_spin_Å": 3.13, "neighbours": "4 C at 1.87 to 1.90 Å", "spin_on_each_atom": {"HSE06": 0.006, "DD-PBE0": 0.006, "r²SCAN": 0.006, "PBEsol": 0.006, "PBEsol on the mesh": 0.005}, "spin_in_its_sphere_in_HSE06": {"s": 0.002, "p": 0.003}, "isotropic_a_MHz": {"HSE06": -20.7, "DD-PBE0": -19.8, "r²SCAN": -21.3, "PBEsol": -16.9}, "axial_b_MHz": {"HSE06": -0.99, "DD-PBE0": -0.91, "r²SCAN": -0.9, "PBEsol": -0.81, "PBEsol on the mesh": -0.81}, "principal_values_in_HSE06_MHz": [-22.6, -19.8, -19.5], "axis_of_b_in_HSE06": "0.76 0.65 -0.06"}, {"nucleus": "²⁹Si", "count": 2, "place_Å": "3.08 3.56 1.39", "from_the_nearest_atom_with_the_most_spin_Å": 5.17, "neighbours": "4 C at 1.87 to 1.89 Å", "spin_on_each_atom": {"HSE06": -0.009, "DD-PBE0": -0.007, "r²SCAN": -0.007, "PBEsol": -0.003, "PBEsol on the mesh": -0.003}, "spin_in_its_sphere_in_HSE06": {"s": -0.002, "p": -0.004, "d": -0.001}, "isotropic_a_MHz": {"HSE06": 16.9, "DD-PBE0": 13.5, "r²SCAN": 14.1, "PBEsol": 6.54, "PBEsol on the mesh": 5.65}, "axial_b_MHz": {"HSE06": 1.4, "DD-PBE0": 1.06, "r²SCAN": 1.09, "PBEsol": 0.42, "PBEsol on the mesh": 0.39}, "principal_values_in_HSE06_MHz": [19.7, 15.7, 15.3], "axis_of_b_in_HSE06": "0.88 0.21 0.42"}, {"nucleus": "¹³C", "count": 1, "place_Å": "1.57 0.91 -1.72", "from_the_nearest_atom_with_the_most_spin_Å": 2.05, "neighbours": "3 Si at 1.86 to 1.89 Å and 1 V at 2.05 Å", "spin_on_each_atom": {"HSE06": -0.018, "DD-PBE0": -0.016, "r²SCAN": -0.018, "PBEsol": -0.009, "PBEsol on the mesh": -0.011}, "spin_in_its_sphere_in_HSE06": {"s": -0.003, "p": -0.016}, "isotropic_a_MHz": {"HSE06": -18.0, "DD-PBE0": -15.6, "r²SCAN": -15.4, "PBEsol": -11.4, "PBEsol on the mesh": -11.2}, "core's_part_of_a_in_HSE06_MHz": 2.87, "axial_b_MHz": {"HSE06": -0.62, "DD-PBE0": -0.6, "r²SCAN": -0.45, "PBEsol": -0.67, "PBEsol on the mesh": -0.51}, "principal_values_in_HSE06_MHz": [-19.3, -17.6, -17.2], "axis_of_b_in_HSE06": "0.48 0.28 0.83"}, {"nucleus": "¹³C", "count": 2, "place_Å": "3.12 -0.01 0.75", "from_the_nearest_atom_with_the_most_spin_Å": 3.46, "neighbours": "4 Si at 1.87 to 1.89 Å", "spin_on_each_atom": {"HSE06": -0.024, "DD-PBE0": -0.017, "r²SCAN": -0.016, "PBEsol": -0.005, "PBEsol on the mesh": -0.004}, "spin_in_its_sphere_in_HSE06": {"s": -0.002, "p": -0.011}, "isotropic_a_MHz": {"HSE06": -14.3, "DD-PBE0": -10.4, "r²SCAN": -12.2, "PBEsol": -4.13, "PBEsol on the mesh": -3.51}, "core's_part_of_a_in_HSE06_MHz": 1.88, "axial_b_MHz": {"HSE06": -1.86, "DD-PBE0": -1.33, "r²SCAN": -1.32, "PBEsol": -0.57, "PBEsol on the mesh": -0.52}, "principal_values_in_HSE06_MHz": [-18.0, -12.6, -12.3], "axis_of_b_in_HSE06": "0.99 0.15 -0.08"}], "agreement_between_methods": {"about": "Each is against HSE06. The overlap is 1 − Σ|s − s′|/Σ(|s| + |s′|) over all atoms, and is 1 where their spins are the same. The counts and the mean are over the shells above that have a principal value of 5 MHz or more in HSE06, and the mean is of the changes' sizes, in the principal value whose axis lies nearest to that of HSE06's largest.", "DD-PBE0": {"overlap_of_the_atoms'_spins": 0.9, "shells_with_the_same_sign_of_a": "8 of 8", "same_strongest_shell": true, "mean_change_in_the_largest_principal_value_percent": 20}, "r²SCAN": {"overlap_of_the_atoms'_spins": 0.89, "shells_with_the_same_sign_of_a": "7 of 8", "same_strongest_shell": true, "mean_change_in_the_largest_principal_value_percent": 28}, "PBEsol": {"overlap_of_the_atoms'_spins": 0.7, "shells_with_the_same_sign_of_a": "7 of 8", "same_strongest_shell": false, "mean_change_in_the_largest_principal_value_percent": 56}}, "host_crystal": {"space_group": "P6_3mc", "primitive_cell_Å": ["3.0779 0.0000 0.0000", "-1.5390 2.6655 0.0000", "0.0000 0.0000 10.0772"], "supercell_matrix": [[0, 4, 0], [2, -1, -1], [-5, -2, 0]], "nearest_image_Å": 12.3}, "run_times": ["a rough start in PBEsol or PBEsol+U, an HSE06 relaxation, and the couplings in HSE06 and then in the three other methods, and in PBEsol on a mesh, in VASP (159 atoms): 5,635 s on 16 vCPUs (Intel Xeon).", "a rough start in PBEsol or PBEsol+U and an HSE06 relaxation of the other state, in VASP (159 atoms): 2,493 s on 16 vCPUs (AMD EPYC)."]}